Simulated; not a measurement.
{"formula": "BaIrO2", "space_group": "Cmcm", "property": "surface energy and work function", "of": {"face": "(0 1 0)", "termination": "Ba, with 2 O at 0.57 Å beneath it as cut"}, "method": {"name": "r²SCAN on a slab", "program": "dft", "known_error": "In our r²SCAN tests on four faces of Fe and Ni, work functions were 0.25 to 1.0 eV too low, and Fe's mean surface energy matched measurement; other magnets' are untested."}, "notes": ["The slab was started in the crystal's magnetic order, and no other was tried at the face.", "The surface stress is rough: in our test on one face of a metal, it went from 0.8 to 1.9 N/m with the mesh and the thickness.", "The cut breaks 13.6 Ba–O (2.73 Å) bonds per nm², for the two new faces together.", "The slab is bare and stoichiometric. A learned potential (PET-OMat) chose its cut and starting positions, from which r²SCAN relaxed it, with its middle held. A reconstruction may have been missed, and no other thickness was tried.", "The values leave out spin–orbit coupling.", "The remaining notes are on the crystal's structure and ground state.", "Without a U, r²SCAN can turn an insulating oxide or halide with moments into a metal.", "r²SCAN can give a metal moments that are too large, or that the real one lacks, and can choose the wrong order."], "caution": "The crystal's structure or ground state is in some doubt; see the notes after the results.", "values": {"surface_energy_J_per_m2": 0.65, "work_function_eV": 1.94, "tensile_surface_stress_averaged_over_directions_N_per_m": 0.8, "outer_atoms_move_out_from_slab_middle_A": {"Ba": -0.19}}, "structure": {"cell": {"a": 5.687, "b": 9.411, "c": 5.165}, "sites": [["Ba", "4c", 0, 0.3473, 0.25], ["Ir", "4a", 0, 0, 0], ["O", "8g", 0.2291, 0.0921, 0.25]], "relaxed_in": "r²SCAN", "starting_structure": "a calculated one from the Alexandria database", "slab": {"atoms": 96, "thickness_A": 14.1, "surface_cell": {"a": 5.16, "b": 22.75, "gamma": 90.0}}}, "ground_state": {"method": "r²SCAN", "program": "dft", "energy_above_hull_meV_per_atom": 112, "magnetic_order": "antiferromagnetic", "kind_of_order_is_decided_in_this_method": false}, "notes_on_the_results": {"notes": ["The remaining notes are on the crystal's structure and ground state.", "The magnetic order is undecided, since the lowest states are too close to rank with confidence.", "Spin–orbit coupling takes the ground state's density of states at the Fermi level from 0.23 to 0.35 per eV per atom.", "Spin–orbit coupling takes the ground state's largest spin moment from 0.23 to 0.15 μB."]}, "run_times": {"this_property": ["The learned potential PET-OMat, first guess at the structure, which DFT may not use (32 atoms): 14 s on 4 vCPUs (AMD EPYC).", "The learned potential PET-OMat, screening and relaxations of candidate slabs, 4 runs: from 2.5 min (at most 143 atoms, 1 face) to 5.6 min (at most 96 atoms, 7 faces) on 16 vCPUs, summing to 16 min.", "r²SCAN relaxation in a fixed cell (64 atoms, 28 k-points, spin-polarised, cell with vacuum, 5 steps): 10 s on one H100 GPU.", "r²SCAN relaxation in a fixed cell, 2 runs (spin-polarised, cell with vacuum): 3.1 min (96 atoms, 14 k-points, 5 steps) and 6.1 min (64 atoms, 16 k-points, 7 steps) on 16 vCPUs.", "r²SCAN single point (64 atoms, 55 k-points, spin-polarised, cell with vacuum): 9 s on one H100 GPU.", "r²SCAN single point, 5 runs (spin-polarised): from 87 s (32 atoms, 385 k-points) to 5.8 min (64 atoms, 30 k-points, cell with vacuum) on 16 vCPUs (AMD EPYC), summing to 13 min.", "r²SCAN single point with band energies (64 atoms, 30 k-points, bands at 14 k-points, spin-polarised, cell with vacuum): 7.7 min on 16 vCPUs (AMD EPYC).", "Together these used 12 vCPU-hours and 19 s of an H100.", "These runs were for 3 cuts of its faces together."]}}